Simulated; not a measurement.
{"formula": "CsK2Sb", "space_group": "Fm-3m", "property": "point defect", "of": {"defect": "interstitial Cs"}, "method": {"name": "r²SCAN+rVV10 supercell at one k-point, searched from several starting structures in PBEsol, corrected for its size, and set against HSE06's band edges", "program": "VASP 6.6.1, with our DFT code for the band edges and the permittivity, and pydefect 0.10.1 for the correction"}, "notes": ["Charges from +1 to −1 were calculated, in a supercell of 48 atoms whose images lie 12.1 Å apart. There, at one mean-value k-point, away from Γ, VASP relaxed five defect structures with PBEsol, and then, with r²SCAN+rVV10, the best at each charge that the defect held. A relaxation stops, often at its first step in the second functional, once it is predicted to gain under 4 meV more in the first or 8 meV in the second, and that gain is counted. One that runs out of steps may have up to 50 meV left. The size correction (after Kumagai and Oba) uses a static permittivity of 13.3.", "The band edges are HSE06's, by our DFT code, 1.8 eV apart. Aligned by the mean electrostatic potential, HSE06's valence-band top lies 0.20 eV below r²SCAN+rVV10's, and its conduction-band bottom 0.12 eV below r²SCAN+rVV10's, whose gap is 1.69 eV with the supercell's settings. These values leave out spin–orbit coupling, which narrows the ground state's gap by 0.15 eV. Unless it is said below, a deep level stays put while those edges move, so its depth changes by that edge's shift.", "Only its likeliest places were calculated, so a lower one may have been missed. Only the nearest neighbours are listed, so longer bonds may be left out.", "The remaining notes are on the crystal's structure and ground state.", "The gap in r²SCAN+rVV10 is typically 20 to 30% too narrow, by our tests.", "With spin–orbit coupling a gap in r²SCAN+rVV10 is usually too narrow, so it needn't be nearer the real one than the gap without."], "caution": "Some of these results are doubtful; see the notes after them.", "structure": {"cell": {"a": 8.547}, "sites": [["Cs", "4a", 0, 0, 0], ["K", "8c", 0.25, 0.25, 0.25], ["Sb", "4b", 0.5, 0.5, 0.5]], "relaxed_in": "r²SCAN+rVV10", "starting_structure": "a calculated one from the Materials Project"}, "values": {"stable_charges": null, "transition_levels": null, "formation_energy_with_fermi_level_at_valence_band_top_eV": null, "formation_energy_with_fermi_level_in_mid_gap_eV": null}, "ground_state": {"method": "r²SCAN+rVV10", "program": "our DFT code", "energy_above_hull_meV_per_atom": 0, "magnetic_order": "none"}, "notes_on_the_results": {"notes": ["The defect's levels aren't settled, since at a charge of 0 the whole cell rearranged. Started from the same rearrangement, the perfect supercell gains nothing that matters in PBEsol, so the rearrangement is the defect's own, and reaches too far for this cell.", "The study goes on without counting those runs of the defect, so none of the numbers below is settled. That leaves no calculated state at a charge of 0, though one there may be stable. It may lie far lower, so any formation energy below may be far too high, and any charge beyond those that were calculated is a guess. As the Fermi level rises through the gap, the defect's charge goes from +1 to 0. (+1/0) isn't settled: at a charge of 0, a state that holds its electron may be missing. It isn't known whether the defect can turn negative.", "At a charge of +1, it has 3 K at 3.14 to 3.73 Å, 1 Cs at 3.23 Å and 2 Sb at 3.49 to 3.62 Å, and one Cs atom has moved 1.6 Å away from it.", "Formation energy, not settled: 2.58 eV with the Fermi level in mid-gap (1.70 eV at the valence-band top and 3.45 eV or less at the conduction-band bottom), under the conditions of growth that favour the defect most, with a chemical potential, counted from the element at 0 K, of 0.00 eV for Cs, in equilibrium with elemental Cs. Under the conditions that favour it least, it costs 0.70 eV more.", "At a charge of 0 at least one starting structure didn't settle, or rearranged the whole cell, and is left out.", "These further numbers aren't settled. A state at a charge of 0 isn't counted, since the whole cell rearranged. If it is counted, then by r²SCAN+rVV10's own states, at +1 and 0, (+1/0) lies 0.12 eV below the conduction-band bottom. A carrier in a wide orbital is counted from its band edge there, and moves with it from r²SCAN to HSE06. The energy of so spread an electron depends on the cell. At its one k-point, the perfect crystal's lowest empty level lies 0.35 eV above the conduction-band bottom."], "on_the_method": {"known_error": "This sort of defect wasn't checked systematically, but donors' levels deeper than 0.1 eV were 0.4 eV from measured ones on average, and anion vacancies' 0.6 eV; formation energies were 0.5 eV off for Schottky and Frenkel pairs, nearly all in halides, and a like calculation of neutral oxygen vacancies was 0.8 eV off."}}, "run_times": {"this_property": ["Our DFT code, r²SCAN single point, 2 runs (4 atoms): 3 s (4×4×4 k-mesh) and 3 s (6×6×6 k-mesh) on 4 vCPUs (AMD EPYC).", "Our DFT code, r²SCAN single point with band energies, 2 runs (4 atoms, 4×4×4 k-mesh): 3 s (bands at 11 k-points) and 4 s (bands at 32 k-points) on 4 vCPUs (AMD EPYC).", "Our DFT code, HSE06 single point with band energies (4 atoms, 4×4×4 k-mesh, bands at 1 k-point): 14 s on 16 vCPUs (AMD EPYC).", "Our DFT code, r²SCAN single point with band energies (4 atoms, 5×5×5 k-mesh, bands at 4 k-points): 5 s on 4 vCPUs (AMD EPYC).", "Our DFT code, r²SCAN DFPT Γ-point phonons, permittivity and Born charges with their ground state (4 atoms, 5×5×5 k-mesh, further k-points of its own for the field's response): 35 s on 4 vCPUs (AMD EPYC).", "pydefect, finite-size charge corrections, 4 runs: 2 s each on 4 vCPUs (Intel Xeon), summing to 8 s.", "Its runs, timed or not, include those on the perfect crystal, and any on an element, but not those behind its hull of competing phases."]}}